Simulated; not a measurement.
{"formula": "KLiSr2Cl6", "space_group": "R3", "property": "spin–orbit splittings at the band edges", "method": {"name": "r²SCAN with spin–orbit coupling", "program": "dft", "known_error": "In our tests on 11 semiconductors with no atom heavier than tellurium, r²SCAN's split-off energies were typically 5% under the measured ones (in Carrier and Wei, arXiv:cond-mat/0403409), while its gaps are usually too narrow, and its spin splittings have had only one test against measurement (Sakano et al., arXiv:1205.3005)."}, "notes": ["The bands, and so the gap, were made self-consistent with spin–orbit coupling, with no atom moved.", "The remaining notes are on the crystal's structure and ground state.", "The gap of a halide in r²SCAN+rVV10 is typically 25 to 35% too narrow, by our tests."], "caution": "Some of these results are doubtful; see the notes after them.", "structure": {"cell": {"a": 7.221, "c": 19.174}, "sites": [["K", "3a", 0, 0, 0], ["Li", "3a", 0, 0, 0.4855], ["Sr", "3a", 0, 0, 0.2864], ["Sr", "3a", 0, 0, 0.796], ["Cl", "9b", 0.0258, 0.3308, 0.555], ["Cl", "9b", 0.0185, 0.7288, 0.3955]], "relaxed_in": "r²SCAN+rVV10", "starting_structure": "a calculated one from the Alexandria database"}, "values": {"r²SCAN_gap_without_the_coupling_eV": 6.14, "r²SCAN_gap_with_the_coupling_eV": 6.12, "valence_top_at": "Γ", "conduction_bottom_at": "Γ", "valence_spin_splitting_meV": 0, "valence_spin_splitting_coefficient_α_eV_Å": "under 0.05", "conduction_spin_splitting_meV": 0, "conduction_spin_splitting_coefficient_α_eV_Å": "under 0.05"}, "ground_state": {"method": "r²SCAN+rVV10", "program": "dft", "energy_above_hull_meV_per_atom": 89, "magnetic_order": "none"}, "notes_on_the_results": {"notes": ["Without the coupling, the valence edge at Γ has three levels within 48 meV. With it, the second pair of levels there lies 35 meV lower than the first, and the third 136 meV lower. The closest fit to one threefold level has a split-off energy of 113 meV. That doesn't count as a value, since without the coupling another level lies only 223 meV beyond them, and may be among those pairs.", "Without the coupling, the conduction edge isn't a threefold level that lies clear of the other bands, so it gets no split-off energy.", "Spins at the valence edge: the band's two branches lie within 1 meV of each other. Near Γ they have no splitting that is linear in k, or one with a coefficient under 0.05 eV Å. The fit gives about 0.021, which is too small to be resolved here.", "Spins at the conduction edge: the band's two branches lie within 1 meV of each other. Near Γ they have no splitting that is linear in k, or one with a coefficient under 0.05 eV Å. The fit gives about 0.006, which is too small to be resolved here."]}, "run_times": {"this_property": ["r²SCAN single point, 2 runs (10 atoms): 7 s (50 k-points) and 18 s (5×5×5 k-mesh) on 4 vCPUs (Intel Xeon).", "r²SCAN single point with band energies, 2 runs (10 atoms, 50 k-points): 6 s (bands at 3 k-points) and 16 s (bands at 40 k-points) on 4 vCPUs (Intel Xeon).", "r²SCAN+SOC single point with band energies (10 atoms, 50 k-points, with a search for the band edges over many further k-points): 20 s on 16 vCPUs (Intel Xeon).", "Together these used 8.5 vCPU-minutes."]}}